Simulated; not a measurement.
{"formula": "Sc4In", "space_group": "I4/mmm", "property": "electric field gradients and quadrupole couplings", "method": {"name": "r²SCAN", "program": "dft", "known_error": "In our tests on 74 crystals, none a known magnet or with a U, 83 quadrupole couplings lay typically 10% from the measured ones, but small ones can be far off, and in four salts with nearly degenerate d orbitals Fe's Mössbauer splittings were mostly 1.6 to 3 times too large."}, "notes": ["The gradients are for atoms at rest. Vzz is the tensor's principal value of largest size. A coupling is the size of eQVzz/h, for the isotope's tabulated quadrupole moment Q (Stone, IAEA, INDC(NDS)-0833, 2021). A site's number counts its element's sites in the structure's order.", "Spin–orbit coupling is left out, which can move the gradients at and beside In. In our tests it moved some heavy elements' by next to nothing, and Bi's in Bi₂Se₃ by over half.", "The gradients are those of the magnetic state, whose order, uneven filling of the orbitals or slight distortion can give a site a gradient or an asymmetry that the structure's symmetry forbids. Where it makes a site's atoms differ, the largest is given. An NQR line leaves out the hyperfine field of that order, which would split it.", "The remaining notes are on the crystal's structure and ground state.", "r²SCAN can give a metal moments that are too large, or that the real one lacks, and can choose the wrong order."], "caution": "Some of these results are doubtful; see the notes after them.", "values": {"sites": {"Sc1": {"Vzz_1e21_V_per_m2": 0.37, "asymmetry": 0.0, "isotope": "45Sc", "quadrupole_coupling_size_MHz": 1.95, "highest_NQR_line_MHz": 0.419}, "Sc2": {"Vzz_1e21_V_per_m2": 0.16, "asymmetry": 0.0, "isotope": "45Sc", "quadrupole_coupling_size_MHz": 0.826, "highest_NQR_line_MHz": 0.177}, "In": {"Vzz_1e21_V_per_m2": -7.42, "asymmetry": 0.0, "Vzz_axis": "along c", "isotope": "115In", "quadrupole_coupling_size_MHz": 139, "highest_NQR_line_MHz": 23.1}}}, "structure": {"cell": {"a": 3.36, "c": 21.488}, "sites": [["Sc", "4e", 0, 0, 0.1957], ["Sc", "4e", 0, 0, 0.4079], ["In", "2a", 0, 0, 0]], "relaxed_in": "r²SCAN", "starting_structure": "a calculated one from the Alexandria database"}, "ground_state": {"method": "r²SCAN", "program": "dft", "energy_above_hull_meV_per_atom": 97, "magnetic_order": "antiferromagnetic"}, "notes_on_the_results": {"notes": ["By Löwdin's projections, In's p orbital along the axis of Vzz holds 1.06 electrons, and the two across it 0.81 each on average. These counts move charge from anions to cations, so they compare only between sites with like neighbours, and to about 0.03 electron. In our tests such counts followed large changes of a gradient, but not always those of about 10%.", "At Sc1 and Sc2, a coarser mesh of k-points may change the gradient by up to a quarter, or by 0.04 × 10²¹ V/m² where it is small."]}, "run_times": {"this_property": ["r²SCAN single point with electric field gradients, 2 runs (10 atoms, spin-polarised): 82 s (784 k-points) and 2.0 min (1,734 k-points) on 16 vCPUs (Intel Xeon).", "r²SCAN single point (10 atoms, 512 k-points, spin-polarised): 62 s on 16 vCPUs (Intel Xeon).", "Together these used 71 vCPU-minutes."]}}